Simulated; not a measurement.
{"formula": "CaHf3TiSe8", "space_group": "R-3m", "property": "relaxed structure and formation energy", "method": {"name": "r²SCAN+rVV10", "program": "dft", "known_error": "On compounds with a large volume per atom in our tests, it missed measured formation enthalpies by 0.06 eV per atom and volumes by 1.7% on average. Its competing phases and elements may have used any of our builds. Put on one zero, their energies agreed within 0.13 meV per atom in nine of ten, but about one magnetic run in fifty ended in another state."}, "notes": ["A learned potential took the relaxation's first steps, and DFT finished it. No distortion of lower symmetry was looked for, except any that an order of spins or orbitals brings, so the crystal may be unstable against one.", "The values with spin–orbit coupling rest on a further run, with no atom moved and the spins started along c. All the others leave it out.", "The hull is built from a list of measured and predicted phases of these elements, in the same method. Most of those were relaxed by a learned potential and then loosely by DFT, which in a few left the potential's cell as it was.", "In our tests the cohesive energies of 22 transition metals missed by 0.4 eV per atom on average, and a compound carries its elements' errors in proportion.", "The states at the Fermi level are averaged over about 0.1 eV.", "A label such as Se1 counts that element's sites, in the structure's order.", "Our list of phases has no other structure of this formula, so none was compared.", "Without a U, r²SCAN+rVV10 can turn an insulating sulfide or selenide with moments into a metal, as r²SCAN did GaV₄S₈ in our tests, though most such metals had no gap in HSE06 either.", "r²SCAN+rVV10 can give a metal moments that are too large, or that the real one lacks, and can choose the wrong order."], "caution": "Some of these results are doubtful; see the notes after them.", "values": {"formation_energy_eV_per_atom": -1.617, "energy_above_hull_meV_per_atom": 16, "cohesive_energy_eV_per_atom": 5.37, "band_gap_eV": 0.0, "states_at_fermi_level_per_eV_per_atom": 0.22, "unenhanced_sommerfeld_coefficient_mJ_per_K2_per_mol_of_atoms": 0.51, "density_g_per_cm3": 6.34, "volume_Å3_per_atom": 25.27, "magnetic_order": "ferrimagnetic", "kind_of_order_is_decided_in_this_method": false, "net_moment_μB_per_formula_unit": 0.25, "formation_energy_with_spin_orbit_eV_per_atom": -1.615, "band_gap_with_spin_orbit_eV": 0.0, "states_at_fermi_level_with_spin_orbit_per_eV_per_atom": 0.22, "dimensions_of_bonding": 3, "is_polar": false, "nearest_neighbours_Å": {"Ti–Se": 2.62, "Hf–Se": 2.67, "Ca–Se": 2.87}, "neighbours": {"Ca": "6 Se at 2.87 Å [CaSe₆ octahedron, angles 84 to 96°]", "Hf": "6 Se (2 at 2.67 and 4 at 2.68 Å) [HfSe₆ octahedron]", "Ti": "6 Se at 2.62 Å [TiSe₆ octahedron]", "Se1": "3 Hf at 2.67 Å", "Se2": "1 Ti at 2.62 Å, 2 Hf at 2.68 Å and 1 Ca at 2.87 Å"}, "shortest_distances_of_other_pairs_Å": {"Hf–Hf": 3.74, "Hf–Ti": 3.74}, "lowest_mixture_of_other_formulas": [{"formula": "HfSe2", "space_group": "P-3m1", "share_of_atoms": 0.692, "formation_energy_eV_per_atom": -1.545, "structure_is_from": "the Materials Project"}, {"formula": "CaSe", "space_group": "Fm-3m", "share_of_atoms": 0.154, "formation_energy_eV_per_atom": -2.337, "structure_is_from": "the Materials Project"}, {"formula": "TiSe", "space_group": "P-6m2", "share_of_atoms": 0.154, "formation_energy_eV_per_atom": -1.32, "structure_is_by_analogy": true}], "energy_above_that_mixture_meV_per_atom": 16}, "structure": {"cell": {"a": 7.485, "c": 20.316}, "sites": [["Ca", "3a", 0, 0, 0], ["Hf", "9d", 0.5, 0, 0.5], ["Ti", "3b", 0, 0, 0.5], ["Se", "6c", 0, 0, 0.2439], ["Se", "18h", 0.1628, 0.8372, 0.5767]], "relaxed_in": "r²SCAN+rVV10", "before_relaxation": {"source": "a calculated one, made by putting other elements into a structure from the Materials Project or the Crystallography Open Database and relaxing it with the learned potential PET-OMat", "space_group": "R-3m", "cell": {"a": 7.475, "c": 20.925}, "sites": [["Ca", "3a", 0, 0, 0], ["Hf", "9d", 0.5, 0, 0.5], ["Ti", "3b", 0, 0, 0.5], ["Se", "6c", 0, 0, 0.2425], ["Se", "18h", 0.1617, 0.8383, 0.5755]]}}, "notes_on_the_results": {"notes": ["Another order lies about as low in the rougher runs, and the net moment is small, so the kind of order isn't decided.", "Through its 6 Se, Ca shares edges with 6 Hf, and corners with 6 Ti. Through its 6 Se, Hf shares edges with 2 Ca, 4 Hf and 2 Ti. Through its 6 Se, Ti shares edges with 6 Hf, and corners with 6 Ca.", "The formation energy is relative to fcc Ca, hcp Hf, ω-Ti (lower in r²SCAN+rVV10 than its usual form) and trigonal Se.", "A non-collinear magnetic order, of which none was calculated, is likely to be lower.", "In its magnetic order, a distortion shifts atoms by up to 0.03 Å, which is averaged out in the structure that is given. Before that averaging, half of Ti has 6 Se at 2.62 Å and half has 6 Se (4 at 2.62 and 2 at 2.64 Å)."]}, "run_times": {"relaxation_and_ground_state": ["The learned potential PET-MAD, first guess at the structure, which DFT may not use (13 atoms): 9 s on 4 vCPUs (AMD EPYC).", "r²SCAN+rVV10 single point, 7 runs: from 7 s (13 atoms, 100 k-points, light settings) to 93 s (26 atoms, 50 k-points, spin-polarised, light settings) on 4 vCPUs, summing to 3.7 min.", "r²SCAN+rVV10 single point, 6 runs (spin-polarised): from 6 s (13 atoms, 50 k-points, light settings) to 1.8 min (26 atoms, 200 k-points) on 16 vCPUs, summing to 4.3 min.", "r²SCAN+rVV10 single point (26 atoms, 64 k-points, spin-polarised, light settings): 4 s on one H100 GPU.", "r²SCAN+rVV10 relaxation (13 atoms, 5×5×5 k-mesh, spin-polarised, 5 steps): 38 s on 4 vCPUs (AMD EPYC 9R45).", "r²SCAN+rVV10 relaxation, 3 runs (spin-polarised): from 49 s (13 atoms, 120 k-points, 7 steps) to 4.2 min (26 atoms, 64 k-points, 11 steps) on 16 vCPUs, summing to 6.2 min.", "r²SCAN+rVV10 single point with band energies (26 atoms, 200 k-points, bands at 121 k-points, spin-polarised): 3.3 min on 16 vCPUs (AMD EPYC).", "r²SCAN+rVV10 single point with density of states (26 atoms, 30 k-points, 240-point k-mesh for the density of states, spin-polarised): 84 s on 16 vCPUs (AMD EPYC).", "r²SCAN+rVV10+SOC single point with density of states (26 atoms, 30 k-points, 240-point k-mesh for the density of states): 35 min on 16 vCPUs (AMD EPYC).", "Together these used 14 vCPU-hours and 4 s of an H100."]}}